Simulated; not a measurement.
{"formula": "BaCuPS4", "space_group": "I-4", "property": "electronic permittivity and Born charges", "method": {"name": "HSE06 perturbation theory, with the ions held, on the structure from r²SCAN+rVV10", "program": "dft", "known_error": "In our tests of HSE06 on 19 crystals without moments, the electronic permittivity was typically 2% from the measured one, and at worst 35% too low."}, "notes": ["The indices and the reflectance, at normal incidence, hold well below the gap and above the vibrations, and the polarisability is by Clausius and Mossotti's relation. A single permittivity is a mean over directions, and the single index and the reflectance follow from the mean electronic permittivity. The principal indices are listed lowest first, and the birefringence is their spread.", "Tensors have x along a and y in the plane of a and b, and a Born tensor is that of the atom at its site's listed position, with a row for each direction of the field.", "The structure's stability wasn't tested in HSE06.", "The remaining notes are on the crystal's structure and ground state.", "r²SCAN+rVV10 puts Cu's and Ag's filled d levels too high, so such a compound's gap is typically 0.6 to 1.1 eV too narrow, and can close."], "structure": {"cell": {"a": 6.807, "c": 7.751}, "sites": [["Ba", "2a", 0, 0, 0], ["Cu", "2b", 0, 0, 0.5], ["P", "2c", 0, 0.5, 0.25], ["S", "8g", 0.1367, 0.2659, 0.3714]], "relaxed_in": "r²SCAN+rVV10", "starting_structure": "a calculated one from the Alexandria database"}, "values": {"electronic_permittivity": 4.76, "refractive_index": 2.18, "principal_refractive_indices": [2.065, 2.239, 2.239], "birefringence": 0.174, "reflectance_below_the_gap": 0.138, "electronic_polarisability_Å3_per_formula_unit": 23.9, "electronic_permittivity_tensor": [[5.01, 0, 0], [0, 5.01, 0], [0, 0, 4.26]], "born_charges_e": [{"site": "Ba", "mean": 2.61, "tensor": [[2.67, 0.18, 0], [-0.18, 2.67, 0], [0, 0, 2.49]]}, {"site": "Cu", "mean": 0.73, "tensor": [[0.84, 0.27, 0], [-0.27, 0.84, 0], [0, 0, 0.52]]}, {"site": "P", "mean": 2.64, "tensor": [[3.08, 0.9, 0], [-0.9, 3.08, 0], [0, 0, 1.74]]}, {"site": "S", "mean": -1.49, "tensor": [[-1.71, -0.17, -0.34], [0.5, -1.59, 0.05], [-0.58, 0.2, -1.19]]}]}, "ground_state": {"method": "r²SCAN+rVV10", "program": "dft", "energy_above_hull_meV_per_atom": 128, "magnetic_order": "none"}, "run_times": {"this_property": ["HSE06 single point (7 atoms, 3×3×3 k-mesh): 9 s on 16 vCPUs (Intel Xeon).", "HSE06 DFPT permittivity and Born charges with their ground state (7 atoms, 3×3×3 k-mesh, further k-points of its own for the field's response): 17 s on 16 vCPUs (AMD EPYC).", "Together these used 6.9 vCPU-minutes."]}}